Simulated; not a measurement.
{"formula": "Cs2PuCl5", "space_group": "Pnma", "property": "orbital make-up of the electronic states", "method": {"name": "r²SCAN+U (U = 1 eV on Pu), with Löwdin's projections of the states", "program": "dft", "known_error": "We haven't tested it with a U on an f shell, and without a U another choice of orbitals often changes a share by 10 to 60% of itself, and typically moves a centre by 0.1 eV, or by 0.3 for an early metal's d and 0.7 for a metal's p."}, "notes": ["The DFT code projects the states on free atoms' orbitals, made orthogonal by Löwdin's method, and our own script averages over energy, so counts and shares are approximate.", "A shell's centre is the mean energy of the middle 80% of its filled states, over all its element's atoms, and its marks are the means around their 10% and 90% points. Its count includes its share of the bonds, so a formally empty shell has one too.", "Energies are from the valence-band top, and states are counted down to −12 eV, or −17 for Cs 5p, Pu 6d and Cl 3p. A shell may have gaps between its marks, so its centre is a mean and needn't be a level. Weight in a distant band can pull a mark far out, and the centre too.", "The U lowers the filled states of the shell that it acts on and raises the empty ones, so these figures depend on its size.", "In reality the 5f states of Pu are much changed by spin–orbit coupling and by correlation, which are left out, so their figures are only a rough guide.", "The shares of the highest filled and the lowest empty state are means over any states that are degenerate with them. Those within 0.3 eV can differ, since a flatter band nearby can outweigh that state.", "The rest of the states lies in shells that aren't named, such as most elements' outer s, or in no orbital, as between the atoms. Most metals' empty p shells aren't projected on, so their neighbours' counts and shares take in part of that weight.", "The empty d shell of Cs isn't projected on, so the other atoms' shares take in part of that weight.", "The d shell of Pu is wide enough to take in part of the neighbours' states, so its weight in the filled states can be too high.", "These states are calculated without spin–orbit coupling, which would split Cs 5p.", "The remaining notes are on the crystal's structure and ground state.", "With spin–orbit coupling a gap in r²SCAN+U is usually too narrow, so it needn't be nearer the real one than the gap without.", "r²SCAN+U can choose the wrong magnetic order, or give one to a crystal that really has none."], "caution": "The crystal's structure or ground state is in some doubt; see the notes after the results.", "structure": {"cell": {"a": 9.703, "b": 7.648, "c": 15.441}, "sites": [["Cs", "4c", 0.0281, 0.25, 0.2103], ["Cs", "4c", 0.3312, 0.25, 0.9166], ["Pu", "4c", 0.3145, 0.25, 0.5661], ["Cl", "4a", 0, 0, 0], ["Cl", "4c", 0.2094, 0.25, 0.4029], ["Cl", "4c", 0.4767, 0.25, 0.7064], ["Cl", "8d", 0.1542, 0.5121, 0.6184]], "relaxed_in": "r²SCAN+U (U = 1 eV on Pu)", "starting_structure": "a calculated one from the Alexandria database"}, "values": {"filled_shells": {"Cs 5p": {"electrons_per_atom": 6.0, "centre_eV": -7.65, "lower_mark_eV": -7.7, "upper_mark_eV": -7.6}, "Pu 6d": {"electrons_per_atom": 1.8, "centre_eV": null, "lower_mark_eV": null, "upper_mark_eV": -2.5}, "Pu 5f": {"electrons_per_atom": 5.2, "centre_eV": -0.54, "lower_mark_eV": -2.4, "upper_mark_eV": 0.0}, "Cl 3p": {"electrons_per_atom": 5.5, "centre_eV": -2.63, "lower_mark_eV": -3.6, "upper_mark_eV": -2.0}}, "shares_within_0.3_eV_of_the_valence_band_top_percent": {"Pu 5f": 92, "Cl 3p": 7, "the rest": 1}, "shares_within_0.3_eV_of_the_conduction_band_bottom_percent": {"Pu 5f": 92, "Cl 3p": 6, "Pu 6d": 1, "the rest": 2}, "shares_of_the_highest_filled_state_percent": {"Pu 5f": 99}, "shares_of_the_lowest_empty_state_percent": {"Pu 5f": 92, "Cl 3p": 5, "Pu 6d": 1, "the rest": 2}, "other_spins_edge_below_the_valence_band_top_eV": 1.8, "other_spins_edge_above_the_conduction_band_bottom_eV": 1.62, "top_and_bottom_have_opposite_spins": false}, "ground_state": {"method": "r²SCAN+U", "program": "dft", "energy_above_hull_meV_per_atom": 1, "magnetic_order": "ferromagnetic", "kind_of_order_is_decided_in_this_method": false}, "notes_on_the_results": {"notes": ["Part of Pu 6d lies far down, among the s bands, which pull its lower mark down to −15.0 eV, and can pull its centre too, which comes out at −5.76 eV, so neither is given as a value.", "The highest energy at which Cs 5p holds most of the states is −7.56 eV, and the next band begins 3.05 eV above that.", "The remaining notes are on the crystal's structure and ground state.", "The ground state's moments on plutonium are the spins alone, without the orbital moments that spin–orbit coupling brings. The real moments on plutonium, and their order, may be quite different, or they may vanish.", "The magnetic order is undecided, since the lowest states are too close to rank with confidence.", "An order of the f orbitals shifts atoms by up to 0.04 Å, which is averaged out in the structure that is given.", "The electrons with a U may settle in several states, and this is the lowest that a search found in this cell.", "The ground state's band edges weren't searched for again with spin–orbit coupling, so its gap with that may be too wide."]}, "run_times": {"this_property": ["r²SCAN+U single point with density of states (32 atoms, 36 k-points, 192-point k-mesh for the density of states, spin-polarised): 21 min on 16 vCPUs (Intel Xeon)."]}}